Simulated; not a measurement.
{"step": "H2O2* → 2 OH*", "covered_by": "(Cp)*, 3 in the cell, or 1.9 a nm²", "abbreviations": {"Cp": "cyclopentadienyl, C5H5"}, "face": "Ir(111)", "about": "Part of a network of reactions for the thermal atomic layer deposition of Ir on itself. The slab was cut from the crystal at rev-vdW-DF2's lattice (a = 3.859 Å), and is 11.1 Å thick, with its lowest 67% of atoms held. In rev-vdW-DF2's tests of this slab with Cl, CO and an adatom, a finer k-mesh than the energies' moved an energy of adsorption by up to 0.02 eV (1.0%), a wider cell (where the site was the same) by 0.05 eV (2.3%), and more held layers by 0.06 eV (2.9%), where the percentages are of those energies' mean size.", "method": "Plane-wave PAW DFT in our DFT code. rev-vdW-DF2 made the structures and vibrations, from starts that learned potentials proposed, and r²SCAN+rVV10, optB88-vdW and RPBE are single points on those structures. optB88-vdW is close kin to rev-vdW-DF2, so their agreement shows little. RPBE has no dispersion, so it binds large fragments too weakly, to the slab and to each other. A star marks what is adsorbed. Energies are electronic, with no zero-point energy unless they say so. PET-MAD ran with D3 dispersion. The slab is Ir150, with its lowest 100 atoms held, in a cell of 1.61 nm² by 27.5 Å, with a dipole correction. Its k-mesh is 2×2 shifted for structures and 3×3 shifted for energies, which are extrapolated from a Gaussian smearing of 0.2 eV. Each energy had a search for lower electronic states. rev-vdW-DF2's also tested for a magnet, and the other methods have spin only where it found one. In a bond or a structure the slab's atoms are marked (s) and the layer's (l), and z is from the slab's highest atom under the layer alone. Atoms count as bonded within 1.22 times the sum of their covalent radii plus 0.1 Å, and hollows of different stacking aren't told apart. Wavenumbers are with the slab held still, so by the reduced mass the stretch of a bond to one of its atoms is too low, by up to about half where that atom is much the lighter. The layer is held still too, so the stretch of a heavy atom's bond to one of its light atoms can be several times too low. The layer's copies are spectators, and whatever the equation names is added to them. Every structure has that same count, which stay whole on the slab but are arranged anew, and its energy is taken against the layer alone, as its own search arranged it, which needn't be the lowest way. What is added can squeeze the spectators into the rest of a small cell, which can cost more than on a wide face at this coverage. Only a metal atom that is added, bare or in a complex, may bond to spectators, and not if one of its ligands is their like. Any other bond to one counts as another species, and so as another step. Whether such a layer would form, or last at a process's temperature, isn't tested here. Each reactant and product is at its lowest found, in a cell of its own with the whole layer.", "the_layer_alone_in_rev-vdW-DF2": {"copies_by_their_bonds": {"C to 1 Ir (×5)": 3}}, "search": "The learned potential PET-MAD began 18 scans and 40 guesses with the bonds half made, tried tops in 64 further arrangements of the spectators, and refined the lowest. DFT tried 3 of its lowest paths, and a lower one may exist. Moves between sites, of the spectators too, are taken to be faster than the step.", "known_errors": ["Against 15 barriers of small molecules on Ru, Rh, Ir and NiAl, derived from measurements (three are those of functionals that match molecular beams, one of them RPBE), the mean absolute error was 0.41 eV (46% of the mean size) in rev-vdW-DF2, 0.50 (55%) in r²SCAN+rVV10, 0.35 (39%) in optB88-vdW and 0.16 (18%) in RPBE. On average rev-vdW-DF2 put the 7 from the gas 0.56 eV (77%) too low, the 5 splittings on the surface 0.29 eV (31%) too low and the 3 recombinations 0.28 eV (22%) too high. In rev-vdW-DF2, 29 differences between them of over 0.2 eV (0.87 on average) were 58% off, and 86% had the right sign. So rev-vdW-DF2 missed our pass mark (0.2 eV and 25%, with differences under 50% off and 85% right in sign). RPBE met it. Trends between faces are barely tested. No measured case had a halogen, a precursor or a large ligand, or was on Mo or a silicide.", "That check is of clean faces. Among spectators only two values were checked, water's binding among O on Ru and CO's barrier to burning among O on Rh (with 0.44 of a layer, against the measured 0.5), and the mean absolute error was 0.18 eV (20% of the mean size) in rev-vdW-DF2, 0.33 (37%) in r²SCAN+rVV10, 0.18 (21%) in optB88-vdW and 0.27 (30%) in RPBE. These are too few for a pass.", "A lower arrangement may exist. A fragment that is no step's reactant has seldom had such a start.", "Of 161 random states and tops on covered faces, a search twice as long from another seed found one lower by over 0.1 eV for 29 (18%), by 1.12 eV at most, and only a higher one for 25. It found one for 1 of the 2 that had none.", "In 14 random cases with no spin in the narrower cells, VASP's r²SCAN+rVV10 gave the saddles' heights over their two ends within 0.008 eV of this program's on average (1.0% of their mean size), and 0.04 eV at worst."], "outcome": "The top is a saddle that was converged on DFT's forces, with a negative curvature along its mode. DFT relaxations from its two sides gave the structures before and after it. Those could stop at 0.05 eV/Å, so either may be a shelf and no true minimum.", "top_above_the_reactants_eV": {"covered": {"rev-vdW-DF2": 0.03, "r²SCAN+rVV10": 0.11, "optB88-vdW": 0.0}, "clean": {"rev-vdW-DF2": 0.07, "r²SCAN+rVV10": 0.11, "optB88-vdW": 0.07, "RPBE": 0.14}}, "top_above_the_free_molecule_eV": {"covered": {"rev-vdW-DF2": -0.65, "r²SCAN+rVV10": -0.76, "optB88-vdW": -0.69, "RPBE": 0.03, "range": "0.79 eV, 148% of their mean size (0.11 eV without RPBE)", "signs": "too near zero to tell"}, "clean": {"rev-vdW-DF2": -0.59, "r²SCAN+rVV10": -0.73, "optB88-vdW": -0.6, "RPBE": 0.07}}, "top_above_the_products_eV": {"covered": {"rev-vdW-DF2": 2.58, "r²SCAN+rVV10": 2.85, "optB88-vdW": 2.59, "RPBE": 2.32, "range": "0.53 eV, 21% of their mean size (0.27 eV without RPBE)"}, "clean": {"rev-vdW-DF2": 2.45, "r²SCAN+rVV10": 2.7, "optB88-vdW": 2.44, "RPBE": 2.22}}, "reaction_energy_eV": {"covered": {"rev-vdW-DF2": -2.55, "r²SCAN+rVV10": -2.74, "optB88-vdW": -2.59, "RPBE": -2.39, "range": "0.35 eV, 14% of their mean size (0.19 eV without RPBE)", "signs": "agree"}, "clean": {"rev-vdW-DF2": -2.38, "r²SCAN+rVV10": -2.59, "optB88-vdW": -2.38, "RPBE": -2.07}}, "rise_of_the_top_from_the_clean_face_eV": {"rev-vdW-DF2": -0.07, "r²SCAN+rVV10": -0.02, "optB88-vdW": -0.09, "RPBE": -0.04, "range": "0.07 eV, of values near zero (0.07 eV without RPBE)", "signs": "too near zero to tell"}, "rates": {"about": "By transition-state theory, at kT/h over the highest in free energy of the top and the two sides, with no tunnelling, diffusion or count of equivalent paths. Where two fragments meet, a constant is per site, and is to be multiplied by both coverages. The adsorbate's atoms vibrate harmonically on a rigid slab, with imaginary modes and those under 50 cm⁻¹ raised to that, which understates the entropy of what is loosely bound. They leave out the layer's own vibrations and the entropy of its arrangements.", "°C": [200, 300, 400], "forward": {"rev-vdW-DF2_zero_point_change_to_the_top_eV": -0.04, "rev-vdW-DF2_prefactor_over_the_top_at_300_°C_per_s": "5.2e+12", "log10_rate_constant_per_s": {"rev-vdW-DF2": [12.7, 12.8, 12.8], "r²SCAN+rVV10": [11.9, 12.1, 12.2], "optB88-vdW": [13.0, 13.1, 13.0], "RPBE": [13.0, 13.1, 13.1], "range": [1.1, 1.0, 0.9], "range_without_RPBE": [1.1, 1.0, 0.8]}}, "backward": {"rev-vdW-DF2_zero_point_change_to_the_top_eV": -0.02, "rev-vdW-DF2_prefactor_over_the_top_at_300_°C_per_s": "1.6e+13", "log10_rate_constant_per_s": {"rev-vdW-DF2": [-14.1, -9.3, -6.0], "r²SCAN+rVV10": [-16.9, -11.7, -8.0], "optB88-vdW": [-14.3, -9.4, -6.1], "RPBE": [-12.2, -7.7, -4.5], "range": [4.7, 4.0, 3.5], "range_without_RPBE": [2.8, 2.4, 2.0]}}, "from_the_gas": {"about": "Of an ideal gas that is trapped at every collision, and then either leaves or takes this step, on 15 sites a nm². It assumes a free way to where the path begins, which may be a ready hole in the layer, so the real chance may be orders of magnitude lower.", "collisions_per_site_and_s_at_10_Pa": [14000.0, 13000.0, 12000.0], "log10_chance_per_collision_if_the_way_in_is_free": {"rev-vdW-DF2": [0.0, 0.0, 0.0], "r²SCAN+rVV10": [0.0, 0.0, 0.0], "optB88-vdW": [0.0, 0.0, 0.0], "RPBE": [-4.2, -3.8, -3.5], "range": [4.2, 3.8, 3.5], "range_without_RPBE": [0.0, 0.0, 0.0]}}}, "in_rev-vdW-DF2": {"apart": {"H2O2*": "O to 1 Ir", "OH*": "O to 1 Ir"}, "along_the_path": {"before": {"eV_against_the_top_on_the_structures_mesh": -0.02, "parting_O1–O3_Å": 1.5, "bonded": "O to 1 Ir"}, "top": {"eV_against_the_top_on_the_structures_mesh": 0.0, "parting_O1–O3_Å": 1.62, "bonded": "O to 1 Ir"}, "after": {"eV_against_the_top_on_the_structures_mesh": -2.25, "parting_O1–O3_Å": 2.6, "bonded": "O to 1 Ir (×2)"}}, "at_the_top": {"bonds_to_the_slab_Å": {"O1–Ir(s)": [2.15]}, "own_bonds_Å": {"O1–H2": 0.99, "O1–O3": 1.62, "O3–H4": 1.0}, "bader_charge_e": -0.17, "bader_charges_e": {"O1": -0.63, "H2": 0.57, "O3": -0.62, "H4": 0.52}, "work_function_eV": {"the_layer_alone": 4.04, "with_it": 4.2}, "wavenumbers_cm-1": "318i 69 75 132 190 317 379 647 1035 1229 3236 3438", "to_the_nearest_spectators_Å": ["O1–H(l) 2.56", "H4–H(l) 2.67", "H4–H(l) 2.81"], "structure_Å": "O1 0.00 0.00 2.00; H2 -0.31 -0.93 2.13; O3 -1.14 0.76 2.86; H4 -1.63 1.11 2.07; Ir(s) -0.11 0.13 -0.15; H(l) 0.92 2.33 2.53; H(l) -4.11 0.19 2.42; H(l) -2.88 3.59 2.49"}}, "notes": ["Some of the clean face's values are from a cell of another width.", "Where a top lies below the reactants or the products, the barrier is only the rise to the higher of those.", "In RPBE the reactant lies above the free molecule at this structure, so barriers and rates from that state mean little there."], "doubts": ["The barrier to getting through the layer from the gas has no estimate here, and may be what limits this step."], "run_times": ["a search for a fragment's layers with the learned potential PET-MAD (230 atoms): 4,885 s on 16 vCPUs (AMD EPYC).", "anneals by molecular dynamics, and relaxations with a learned potential, and not DFT (180 atoms): 146 s on one shared H100.", "relaxations with a learned potential, and not DFT (180 atoms): 1 s on one shared H100.", "rev-vdW-DF2 relaxation of a slab in our DFT code, 4 runs (180 atoms): 257 to 403 s each on 16 vCPUs (AMD EPYC, Intel Xeon).", "a run of our DFT code that needed more memory, 3 runs (180 to 184 atoms): 293 to 474 s each on 16 vCPUs (AMD EPYC, Intel Xeon).", "rev-vdW-DF2 single point on a slab in our DFT code, with a search for lower electronic states, 3 runs (180 to 184 atoms): 871 to 957 s each on 32 vCPUs (AMD EPYC, Intel Xeon).", "a search for a fragment's poses with the learned potential PET-MAD (154 atoms): 381 s on 16 vCPUs (AMD EPYC).", "a search for a step's saddles with the learned potential PET-MAD, 2 runs (154 to 184 atoms): 2,659 to 4,136 s each on 16 vCPUs (Intel Xeon).", "a search for a fragment's poses among spectators with the learned potential PET-MAD (184 atoms): 798 s on 16 vCPUs (AMD EPYC).", "rev-vdW-DF2 search for a saddle and its ends in our DFT code, with the learned potential PET-MAD choosing the steps (184 atoms): 3,589 s on 16 vCPUs (AMD EPYC).", "r²SCAN+rVV10 single point on a slab in our DFT code, with a search for lower electronic states, 2 runs (180 to 184 atoms): 739 to 1,218 s each on 16 vCPUs (AMD EPYC, Intel Xeon).", "optB88-vdW single point on a slab in our DFT code, with a search for lower electronic states, 2 runs (180 to 184 atoms): 240 to 444 s each on 16 vCPUs (AMD EPYC, Intel Xeon).", "RPBE single point on a slab in our DFT code, with a search for lower electronic states, 2 runs (180 to 184 atoms): 215 to 559 s each on 16 vCPUs (Intel Xeon).", "rev-vdW-DF2 single point on a slab in our DFT code, with a search for lower electronic states (180 atoms): 213 s on 16 vCPUs (Intel Xeon).", "rev-vdW-DF2 force constants of an adsorbate by finite differences in our DFT code (184 atoms): 2,785 s on 16 vCPUs (Intel Xeon)."]}